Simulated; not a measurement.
{"formula": "Cs3Ca2MgCl9", "space_group": "P-3m1", "property": "band gap", "method": {"name": "HSE06, without phonons or spin–orbit coupling, but for the values that name the coupling", "program": "dft"}, "structure": {"cell": {"a": 7.421, "c": 9.1}, "sites": [["Cs", "1a", 0, 0, 0], ["Cs", "2d", "1/3", "2/3", 0.3333], ["Ca", "2d", "1/3", "2/3", 0.8232], ["Mg", "1b", 0, 0, 0.5], ["Cl", "3e", 0.5, 0, 0], ["Cl", "6i", 0.1595, 0.8405, 0.658]], "relaxed_in": "r²SCAN+rVV10", "starting_structure": "a calculated one from the Alexandria database"}, "values": {"band_gap_eV": 6.88, "gap_type": "indirect", "valence_top_at": "A", "conduction_bottom_at": "Γ", "least_direct_gap_eV": 7.0, "least_direct_gap_at": "Γ", "band_gap_with_spin_orbit_eV": 6.86}, "ground_state": {"method": "r²SCAN+rVV10", "program": "dft", "energy_above_hull_meV_per_atom": 1, "band_gap_eV": 6.19, "magnetic_order": "none"}, "notes_on_the_results": {"notes": ["The gap with spin–orbit coupling is HSE06's, less the 0.02 eV that the coupling takes from the gap in r²SCAN on this structure."], "on_the_method": {"known_error": "In our tests on 19 halides to which it gave over 6 eV, HSE06 was 2 eV narrower than the measured gap on average."}}, "run_times": {"this_property": ["HSE06 single point with band energies (15 atoms, 18 k-points, bands at 2 k-points): 28 s on 16 vCPUs (Intel Xeon).", "r²SCAN single point, 2 runs (15 atoms): 9 s (18 k-points) and 22 s (100 k-points) on 4 vCPUs (Intel Xeon).", "r²SCAN single point with band energies, 2 runs (15 atoms, 18 k-points): 20 s (bands at 6 k-points) and 24 s (bands at 24 k-points) on 4 vCPUs (Intel Xeon).", "r²SCAN+SOC single point with band energies (15 atoms, 18 k-points, with a search for the band edges over many further k-points): 14 s on 16 vCPUs (Intel Xeon).", "Together these used 16 vCPU-minutes.", "Of these, the runs added for a study of the band edges with spin–orbit coupling (methods run: r²SCAN, r²SCAN+SOC) used 8.7 vCPU-minutes.", "A calculation may also rest on runs that weren't added for it."]}}